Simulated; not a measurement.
{"formula": "Dy2Fe17C3", "space_group": "R-3m", "property": "electric field gradients and quadrupole couplings", "method": {"name": "r²SCAN", "program": "our DFT code", "known_error": "In our tests on 74 crystals, none a known magnet or with a U, 83 quadrupole couplings lay typically 10% from the measured ones, but small ones can be far off, and in four salts with nearly degenerate d orbitals Fe's Mössbauer splittings were mostly 1.6 to 3 times too large."}, "notes": ["The gradients are for atoms at rest. Vzz is the tensor's principal value of largest size. A site's number counts its element's sites in the structure's order.", "The gradients are those of the magnetic state, whose order, uneven filling of the orbitals or slight distortion can give a site a gradient or an asymmetry that the structure's symmetry forbids. Where it makes a site's atoms differ, the largest is given.", "In our tests on five metals of lanthanides with 4f in the core, each relaxed in both codes, our DFT code's and VASP's gradients at atoms other than the lanthanide and Pt differed by up to a quarter, and small ones and their asymmetries by more.", "The remaining notes are on the crystal's structure and ground state.", "Dy is calculated as trivalent, with its 4f electrons held in the core, so their moment and levels are left out. Its PAW file is pslibrary's, regenerated with an added f projector that was set by agreement with VASP.", "r²SCAN puts the magnetic metals Cr, Fe and Co too low in energy beside many of their compounds, so one that has been made can seem unstable, most of all where that element is among its competing phases.", "r²SCAN can give a metal moments that are too large, or that the real one lacks, and can choose the wrong order."], "caution": "Some of these results are doubtful; see the notes after them.", "values": {"sites": {"Dy": {"Vzz_1e21_V_per_m2": null}, "Fe1": {"Vzz_1e21_V_per_m2": 0.87, "asymmetry": 0.0}, "Fe2": {"Vzz_1e21_V_per_m2": 5.66, "asymmetry": 0.22}, "Fe3": {"Vzz_1e21_V_per_m2": 2.05, "asymmetry": 0.81}, "Fe4": {"Vzz_1e21_V_per_m2": 5.91, "asymmetry": 0.22}, "C": {"Vzz_1e21_V_per_m2": 0.84, "asymmetry": 0.36, "Vzz_axis": "at 90° to its shortest bond (to Fe)"}}}, "structure": {"cell": {"a": 8.699, "c": 12.532}, "sites": [["Dy", "6c", 0, 0, 0.3414], ["Fe", "6c", 0, 0, 0.0963], ["Fe", "9d", 0.5, 0, 0.5], ["Fe", "18f", 0.2834, 0, 0], ["Fe", "18h", 0.1628, 0.8372, 0.1796], ["C", "9e", 0.5, 0, 0]], "relaxed_in": "r²SCAN", "starting_structure": "a calculated one from the Materials Project"}, "ground_state": {"method": "r²SCAN", "program": "our DFT code", "energy_above_hull_meV_per_atom": 46, "magnetic_order_without_4f_moments": "ferromagnetic"}, "notes_on_the_results": {"notes": ["In 10²¹ V/m², Vzz comes out as +16.3 (asymmetry 0.00) at Dy. That isn't given as a value, since the 4f electrons are frozen as a round shell, which leaves out their own gradient.", "By Löwdin's projections, C's p orbital along the axis of Vzz holds 1.19 electrons, and the two across it 1.20 each on average. These counts move charge from anions to cations, so they compare only between sites with like neighbours, and to about 0.03 electron. In our tests an imbalance of under 0.2 electron followed the gradient poorly.", "At Fe1, Fe2, Fe3 and Fe4, a coarser mesh of k-points may change the gradient by up to a quarter, or by 0.04 × 10²¹ V/m² where it is small.", "Where the asymmetry is near 1, Vzz's sign and axis say little."]}, "run_times": {"this_property": ["Our DFT code, r²SCAN single point with electric field gradients, 2 runs (22 atoms, spin-polarised): 71 s (400 k-points) and 2.3 min (864 k-points) on 16 vCPUs (AMD EPYC).", "Our DFT code, r²SCAN single point (22 atoms, 400 k-points, spin-polarised): 91 s on 16 vCPUs (AMD EPYC).", "Together these used 81 vCPU-minutes."]}}